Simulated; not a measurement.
{"property": "adsorption energy", "adsorbate": "SiF4", "adsorbate_name": "silicon tetrafluoride", "adsorbate_formula": "F4Si", "surface": "TiN(111), with a full layer of O in the places of the next N", "series": ["Adsorption of the compounds SiX4 on TiN(111), with a full layer of O in the places of the next N, changing the ligands", "Adsorption of the compounds MF4 on TiN(111), with a full layer of O in the places of the next N, changing the central atom M", "Adsorption of SiF4 on TiN(111), changing how the surface is ended"], "definition": "The energy of the slab with one adsorbate, less those of the relaxed clean slab and the free adsorbate, so that a negative one means binding. It has no zero-point, thermal or spin–orbit term.", "method": "Plane-wave PAW DFT, with a dipole correction and Gaussian smearing of 0.2 eV, extrapolated to none. r²SCAN+rVV10 relaxed the slabs at a cutoff of 570 eV with a shifted 2×2 mesh, and their energies are single points with a shifted 3×3 mesh. rev-vdW-DF2 and vdW-DF2 each relaxed the lowest structure and its references again, with no search of its own (so a looser form may be lower in it) and with the slab scaled to its own lattice, at 510 eV (570 for vdW-DF2). The free adsorbate is in a box, at Γ with 0.01 eV of smearing. The DFT code's cutoffs are the middle of a smooth edge, and its single points have its search for lower electronic states. The slab's runs have no spin.", "slab": "The slab was cut from the bulk crystal, with 7 atomic layers, of which 4 are Ti. The lowest 3 are held at the bulk's places. A held layer of O covers its back. Its cell has 48 Ti, 36 N and 24 O, and one adsorbate on one side, which is 1.08 per nm².", "search": "The learned potential PET-MAD with D3 and another learned potential proposed poses from 208 starts and 48 further moves. DFT took a few steps in 10 trials, and went on to relax 4. The search was for the whole molecule, and didn't look for its reactions, whose products may lie much lower. Starts were put in contact, so a barrier may lie between the gas and a structure here.", "known_errors": "This sort of face wasn't checked against measurements. On others r²SCAN+rVV10 mostly bound small adsorbates too strongly, with mean errors of 23% for atoms, radicals and CO on bare metals, 31% for other molecules there and 41% on bare conducting compounds. Against the RPA on its own structures, on Cu, Ru, Mo and TiN, r²SCAN+rVV10 bound molecules more strongly by 0.42 eV on average (44%, in 38 cases), and atoms and radicals by 0.45 eV (12%, in 17). rev-vdW-DF2 did so by 21% and 13%. In 70 random cases, two searches that were at least as thorough as this one differed by over 0.05 eV in five (by up to 1.2 eV, or about 50%), and in a sixth only one of them found a minimum with the molecule whole. So a lower structure is missed in a few per cent or more. In 25 cases, 1.3 to 2 times the area moved the energy by 0.02 eV on average (1%), and 0.19 at most. On ten metallic faces two more held layers moved CO's and O's energies by 0.06 eV on average (2%), and by 0.13 at most.", "notes": ["The full, ordered layer is an idealised ending."], "adsorption_energy_eV": {"r²SCAN+rVV10": -0.33, "rev-vdW-DF2": -0.23, "vdW-DF2": -0.27}, "agreement": "The 3 functionals agree on the sign. They span 0.10 eV, or 30% of r²SCAN+rVV10's value.", "in_r²SCAN+rVV10": {"geometry": {"about": "A bond here is a distance within 0.4 Å of the sum of two covalent radii, or 0.3 Å with H.", "binding": "No atom of it is within bonding distance of the surface, and it has no ordinary hydrogen bond.", "pair_that_comes_nearest_to_a_bond_ang": {"adsorbate Si to surface O": 2.99}, "height_of_its_lowest_F_over_the_outermost_O_ang": 2.5, "its_most_changed_bonds_free_and_adsorbed_ang": {"Si–F": [[1.559, 1.561], [1.559, 1.561], [1.559, 1.561], [1.559, 1.561]]}, "largest_move_in_the_slab_but_for_H_ang": {"Ti": 0.01}, "shortest_distance_to_its_periodic_images_ang": 8.22}, "parts_of_the_energy_eV": {"straining_the_slab": 0.0, "straining_the_adsorbate": 0.01, "joining_the_two_in_those_shapes": -0.34}, "rVV10's_term_within_the_whole_eV": -0.22, "bader_charges_e": {"net_on_the_adsorbate's_atoms": -0.02}, "dipole_of_the_free_adsorbate_debye": 0.0, "work_function_clean_and_covered_eV": [5.64, 5.69], "vibrations": {"about": "Harmonic and unscaled. The slab is fixed. Modes against the surface are rough, and those under 100 cm⁻¹ aren't listed.", "free_per_cm": [1028, 1026, 1025, 790, 381, 380, 380, 260, 259], "adsorbed_per_cm": [1018, 1017, 1017, 785, 379, 379, 373, 263, 263], "change_of_zero_point_energy_on_adsorption_eV": 0.01}, "other_relaxed_structures": [{"binding": "No atom of it is within bonding distance of the surface, and it has no ordinary hydrogen bond.", "energy_from_the_same_zero_eV": -0.29}], "structure": {"about": "In Å, from the slab's nearest atom, with z along the outward normal.", "cell_ang": [[10.347, 0.0, 0.0], [-5.174, 8.961, 0.0], [0.0, 0.0, 26.0]], "adsorbate": ["Si 0.00 0.00 2.99", "F 0.75 -1.28 2.50", "F 0.73 1.29 2.49", "F -1.48 -0.01 2.49", "F 0.00 0.00 4.55"], "nearest_atoms_of_the_slab": ["O 0.00 0.00 0.00", "O -2.59 -1.50 -0.01", "O 0.00 2.99 -0.01", "O 2.59 -1.49 -0.01", "O -2.59 1.50 -0.01", "O 0.00 -2.99 -0.01", "O 2.59 1.49 -0.01", "Ti -1.72 0.01 -0.93", "Ti 0.87 1.51 -0.93", "Ti 0.87 -1.49 -0.93"]}}, "as_the_other_functionals_relaxed_it": {"rev-vdW-DF2": {"lattice_longer_by_percent": 0.1, "distance_from_its_Si_to_O_ang": 3.16}, "vdW-DF2": {"lattice_longer_by_percent": 2.5, "distance_from_its_Si_to_O_ang": 3.18}}, "orbital_levels_from_the_vacuum_eV": {"about": "An empty level within 1.2 eV of the vacuum is left out.", "r²SCAN+rVV10": {"free_adsorbate": {"highest_filled": -11.15}}}, "runs_below": "They are those on the slab with its adsorbate, and any that ran out of memory. The references' had like inputs, and are left out with their warnings. The first steps were stopped after six on purpose, which the DFT code can call a failure.", "run_times": ["relaxations with a learned potential, and not DFT (113 atoms): 22 s on one shared H100.", "search for poses with the learned potential PET-MAD-S 1.6.0 and D3 (113 atoms): 581 s on 16 vCPUs (Intel Xeon).", "r²SCAN+rVV10 first steps from several poses in the DFT code, 3 runs (113 atoms): 529 to 725 s each on 8 vCPUs (AMD EPYC, Intel Xeon).", "r²SCAN+rVV10 relaxation, 2 runs (113 atoms): 151 to 556 s each on 8 vCPUs (AMD EPYC, Intel Xeon).", "r²SCAN+rVV10 forces at displaced structures, for vibrations, in the DFT code (113 atoms): 2,414 s on 8 vCPUs (Intel Xeon).", "r²SCAN+rVV10 single point, 3 runs (113 atoms): 411 to 1,948 s each on 8 vCPUs (AMD EPYC, Intel Xeon).", "rev-vdW-DF2 relaxation (113 atoms): 191 s on 8 vCPUs (AMD EPYC).", "rev-vdW-DF2 single point (113 atoms): 94 s on 8 vCPUs (AMD EPYC).", "vdW-DF2 relaxation (113 atoms): 145 s on 8 vCPUs (AMD EPYC).", "vdW-DF2 single point (113 atoms): 319 s on 8 vCPUs (Intel Xeon)."]}